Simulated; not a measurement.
{"formula": "LiTlIrF6", "space_group": "C2/c", "property": "refractive index and optical absorption", "method": {"name": "r²SCAN by independent particles, moved to HSE06's gap, without excitons, local fields, phonons or spin–orbit coupling", "program": "dft", "known_error": "We have no test on magnets, and in our tests on 54 other crystals with direct gaps over 1.2 eV, it missed the refractive index measured below the gap by 3% on average."}, "notes": ["Spin–orbit coupling, which is left out, may change the gap and this spectrum.", "The onsets share the error of HSE06's gap. In our one test on a magnet of a 4d or 5d metal HSE06's gap was about 2 eV wider than the measured one, and in 44 magnetic insulators of 3d metals it missed by 0.7 eV on average.", "The remaining notes are on the crystal's structure and ground state.", "With spin–orbit coupling a gap in r²SCAN is usually too narrow, so it needn't be nearer the real one than the gap without.", "The magnetic orders were compared without spin–orbit coupling, which is strong on Ir, and can change which is lowest.", "r²SCAN can choose the wrong magnetic order, or give one to a crystal that really has none."], "caution": "Some of these results are doubtful; see the notes after them.", "structure": {"cell": {"a": 5.338, "b": 8.963, "c": 12.263, "beta": 90.86}, "sites": [["Li", "4e", 0, 0.3179, 0.25], ["Tl", "4a", 0, 0, 0], ["Ir", "4e", 0, 0.6599, 0.25], ["F", "8f", 0.1397, 0.4985, 0.3365], ["F", "8f", 0.1723, 0.195, 0.8395], ["F", "8f", 0.1915, 0.1702, 0.3378]], "relaxed_in": "r²SCAN", "starting_structure": "a calculated one from the Alexandria database"}, "values": {"refractive_index_at_long_wavelengths": 1.67, "electronic_permittivity": 2.8, "refractive_index_at_589_nm": 1.9, "refractive_index_at_589_nm_by_polarisation": {"at 30° from a": 1.75, "at 41° from b": 1.86, "at 43° from c": 2.08}, "birefringence_at_long_wavelengths": 0.076, "birefringence_at_589_nm": 0.331, "abbe_number": null, "onset_of_direct_absorption_at_1_per_μm_eV": 2.07, "onset_above_band_gap_eV": 0.0, "onset_of_direct_absorption_at_10_per_μm_eV": 3.94, "direct_absorption_at_589_nm_per_μm": 3.1, "efficiency_of_an_ideal_solar_cell_0.5_μm_thick_by_direct_absorption_percent": 13.2}, "ground_state": {"method": "r²SCAN", "program": "dft", "energy_above_hull_meV_per_atom": 32, "magnetic_order": "antiferromagnetic", "kind_of_order_is_decided_in_this_method": false}, "notes_on_the_results": {"notes": ["Every transition is moved up by 1.53 eV, which makes the least direct gap 2.07 eV, as in HSE06. That is also its band gap.", "The transition across r²SCAN's least direct gap is forbidden or nearly so: its Kane energy 2|p|²/m is under 0.01 eV. No transition at that point up to 3.0 eV higher has a mean Kane energy of 1 eV.", "Some polarisation reaches 1 per μm at 2.07 eV, and at 2.16 eV all of them do, a spread of 0.08 eV. The first polarisation lies at 33° from c and the last at 32° from a, 84° apart.", "Up to 9 eV, the mean ε₂, smoothed by 0.1 eV, has 6 peaks, of which the lowest in energy and the most prominent are 0.57 at 2.2 eV, 0.84 at 4.0 eV, 1.8 at 6.7 eV and 3.5 at 8.6 eV.", "Light of 589 nm lies above the direct gap, so the index there is the real part of a complex one, which we haven't tested and which can change fast with the wavelength. The mean index doesn't rise from 656 nm to 486, where it is 1.75 and 1.53, so it has no Abbe number.", "Sunlight (AM1.5G) offers 13.0 mA/cm² above the band gap of 2.07 eV, of which a film 500 nm thick on a mirror, with no reflection at its front, absorbs 8.1. With only the radiative loss of a perfect absorber with that gap, a film's efficiency would be 13.2%. That is as uncertain as the absorption near the edge.", "The shift exceeds the gap that it corrects, so the strength of the absorption near the edge is uncertain. Where that absorption is strong, the index is uncertain too, even at long wavelengths. In a magnet one shift for all transitions is crude, and those within an ion's own shell, which colour many such crystals, are missing. With Tl, spin–orbit coupling could lower the edge by anything from almost nothing to about 1.2 eV, and no value from this spectrum is corrected for that. If p, d or f levels of Tl and Ir form a band edge, spin–orbit coupling mixes them, which can brighten a weak or forbidden transition, though not one that parity forbids, and can shrink the spread between polarisations.", "The remaining notes are on the crystal's structure and ground state.", "The crystal's relaxation began in space group P-31c with 18 atoms in the primitive cell, and didn't keep that symmetry.", "The magnetic order is undecided, since the lowest states are too close to rank with confidence.", "The ground state's band edges weren't searched for again with spin–orbit coupling, so its gap with that may be too wide.", "Without a U, the gap in r²SCAN of a compound with moments on an open d shell can be several times too narrow."]}, "run_times": {"this_property": ["HSE06 single point with band energies (36 atoms, 16 k-points, bands at 7 k-points, spin-polarised): 2.6 min on 32 vCPUs (Intel Xeon).", "r²SCAN single point with independent-particle optics (36 atoms, 84 k-points, 289 bands, k·p interpolation between the k-points, spin-polarised): 6.2 min on 16 vCPUs (Intel Xeon).", "r²SCAN single point with independent-particle optics (36 atoms, 84 k-points, 1 k-point for the optics, 68 empty bands, spin-polarised): 76 s on 16 vCPUs (Intel Xeon).", "Together these used 3.4 vCPU-hours."]}}